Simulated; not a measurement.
{"formula": "Rb3Nd2SmTe6", "space_group": "C2/m", "property": "band gap", "method": {"name": "HSE06, without phonons or spin–orbit coupling, but for the values that name the coupling", "program": "our DFT code", "known_error": "In our tests on six semiconductors with 4f electrons in the core, HSE06's gap was narrower than the measured one, mostly an edge of absorption, by 0.35 eV on average and by up to 0.6."}, "notes": ["HSE06's band edges were sought on its k-mesh, at points where the ground state's bands lie at or near their edges, and where its own levels pointed to a narrower gap. So a place that symmetry doesn't fix is usually taken from those bands, and is only rough.", "Real 4f levels can lie within the gap, and absorb light below it.", "Coordinates of k are in the reciprocal axes of the conventional cell.", "The remaining notes are on the crystal's structure and ground state.", "Nd and Sm are calculated as trivalent, with their 4f electrons held in the core, so those moments and levels are left out. Their PAW files are pslibrary's, regenerated with an added f projector that was set by agreement with VASP.", "Sm's empty 4f level may really lie below the conduction band, and narrow the gap.", "The ground state's values with spin–orbit coupling are our DFT code's without it, plus the changes that VASP finds in r²SCAN, since our DFT code can't add it with our PAW files that hold 4f electrons in the core."], "caution": "The crystal's structure or ground state is in some doubt; see the notes after the results.", "values": {"band_gap_eV": 1.9, "gap_type": "indirect", "valence_top_at": "Γ", "conduction_bottom_at": "zone-boundary point k = (0, 1, 0)", "least_direct_gap_eV": 2.48, "least_direct_gap_at": "near k = (0, 0.84, 0)", "band_gap_with_spin_orbit_eV": 1.61, "least_direct_gap_with_spin_orbit_eV": 2.36}, "structure": {"cell": {"a": 7.951, "b": 13.772, "c": 8.854, "beta": 107.42}, "sites": [["Rb", "2a", 0, 0, 0], ["Rb", "4g", 0, 0.3324, 0], ["Nd", "4h", 0, 0.1665, 0.5], ["Sm", "2d", 0, 0.5, 0.5], ["Te", "4i", 0.2389, 0, 0.7076], ["Te", "8j", 0.2342, 0.3348, 0.7072]], "relaxed_in": "r²SCAN+rVV10", "starting_structure": "a calculated one from the Alexandria database"}, "ground_state": {"method": "r²SCAN+rVV10", "program": "our DFT code", "energy_above_hull_meV_per_atom": 0, "band_gap_eV": 1.54, "band_gap_with_spin_orbit_eV": 1.24, "magnetic_order_without_4f_moments": "none"}, "notes_on_the_results": {"notes": ["The gap with spin–orbit coupling is HSE06's, less the 0.29 eV that the coupling takes from the gap in VASP's r²SCAN on this structure. That is only an estimate, and may be too wide, since VASP's band edges weren't searched for. The least direct gap with it is estimated in the same way. The coupling can't be added in our DFT code, since our PAW files with 4f electrons in the core are only scalar-relativistic.", "The remaining notes are on the crystal's structure and ground state.", "The ground state's band edges weren't searched for again with spin–orbit coupling, so its gap with that may be too wide."]}, "run_times": {"this_property": ["Our DFT code, HSE06 single point with band energies (12 atoms, 3×3×3 k-mesh, bands at 7 k-points): 5.3 min on 16 vCPUs (Intel Xeon)."]}}